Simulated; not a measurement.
{"formula": "Pd2Ag2Ga7", "space_group": "C2/m", "property": "optical response and colour of a metal", "method": {"name": "r²SCAN", "program": "dft", "known_error": "In our tests on 21 metals, its reflectance near 633 nm missed the measured one by 4 percentage points in the median, but by 19 to 28 in copper, TiN and AuAl₂, and in an earlier test by 38 in VN."}, "notes": ["The spectrum is that of independent particles, without local fields or spin–orbit coupling. The free electrons' damping isn't calculated, but taken as 0.1 eV. The transitions between bands are smeared by 0.1 eV, and their lifetimes, which would smooth peaks and dips, are left out.", "A reflectance is a flat surface's at normal incidence, and the colour is that of its mirror reflection in daylight. They and ε are means over polarisations. The film is free-standing and has that mean ε, and the sunlight is AM1.5G. The sphere is far smaller than the wavelength, and a value for a range is a mean over photon energy.", "The lowest plasmon is taken as the first energy at which ε₁ rises through zero with an ε₂ under 2, or under 5 if that zero is sharp. The strongest peak of energy loss can lie far higher. Over 8 eV ε₁ often grazes zero, so the plasmon can be many eV wide, and another zero could have counted. Its energy hasn't been tested against measurement."], "values": {"unscreened_plasma_energy_of_free_electrons_eV": 5.35, "least_unscreened_plasma_energy_over_polarisations_eV": 4.7, "polarisation_of_plasmon_and_onset": "in the direction in which the crystal conducts best", "lowest_plasmon_eV": 13.2, "interband_onset_eV": null, "reflectance_percent": {"450 nm": 69, "550 nm": 70, "633 nm": 70, "650 nm": 71}, "permittivity_at_633_nm": {"ε1": -15, "ε2": 30}, "interband_ε2": {"0.5 eV": 100, "0.75 eV": 81, "1 eV": 60, "1.25 eV": 50, "1.5 eV": 41, "2 eV": 29, "3 eV": 14, "5 eV": 5.8}, "plasmonic_quality_−ε1/ε2_at_633_nm": 0.49, "colour_CIELAB": {"L*": 87, "a*": 0, "b*": 1, "C*": 1}, "sunlight_absorbed_by_an_opaque_piece_percent": 28, "daylight_through_a_10_nm_film_percent": 14, "width_of_hyperbolic_range_eV": 0.0, "absorption_of_a_small_sphere_in_water_um2_per_um3": {"400 to 700 nm": 10, "700 to 1350 nm": 2.8}, "mean_interband_ε2_from_800_to_2500_nm": 65}, "structure": {"cell": {"a": 6.291, "b": 7.749, "c": 7.674, "beta": 104.14}, "sites": [["Pd", "4i", 0.398, 0, 0.6529], ["Ag", "4g", 0, 0.3096, 0], ["Ga", "2c", 0, 0, 0.5], ["Ga", "4i", 0.1198, 0, 0.8718], ["Ga", "8j", 0.2349, 0.312, 0.6785]], "relaxed_in": "r²SCAN", "starting_structure": "a calculated one from the Alexandria database"}, "ground_state": {"method": "r²SCAN", "program": "dft", "energy_above_hull_meV_per_atom": 85, "magnetic_order": "none"}, "notes_on_the_results": {"notes": ["The free electrons' plasma energy is 5.35 eV (6.3 at 15° from c, 4.9 along b and 4.7 at 29° from a). The plasmon is given for light polarised in the direction in which the crystal conducts best. With the transitions between bands, the lowest plasmon lies at 13.20 eV, where that polarisation's ε₁ rises through zero and ε₂, with the free electrons' part, is 0.93.", "For light polarised in the direction in which the crystal conducts best, the ε₂ of the transitions between bands is already over 1 at 0.3 eV, the lowest energy that is looked at, so no onset is given. A clear window, in which it stays under 1 just above the plasmon, is looked for only where the plasmon lies under 5 eV.", "At 633 nm, depending on the polarisation, the reflectance runs from 67 to 75%, a contrast of 8 points.", "The absorption of a small sphere of it in water has no strong, clear peak between 0.5 and 5 eV, but rises to 90 μm² per μm³ by 5 eV. The sphere's plasmon needs ε₁ near −3.5 and a small ε₂."]}, "run_times": {"this_property": ["r²SCAN single point with independent-particle optics (11 atoms, 360 k-points, 180-point k-mesh for the optics, 149 bands, k·p interpolation between the k-points): 56 s on 16 vCPUs (Intel Xeon)."]}}